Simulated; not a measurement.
{"material": "amorphous Al₄₃Ti₃₆Hf₂₁ oxide", "nominal_atomic_percent": {"Al": 15.44, "Hf": 7.54, "O": 64.09, "Ti": 12.93}, "how_its_cells_were_made": "The learned potential PET-MAD-S 1.6 cooled 6 melts of about 101 atoms (starting temperature 3200 to 4400 K) at 71 to 210 K/ps, with its pressure corrected to DFT's, to 45% of their starting temperature, and then to 300 K in a few ps. VASP, in r²SCAN+rVV10 without spin, then relaxed each glass's atoms and volume at 0 K. Springs kept the hot anions from pairing. So fast a quench leaves more disorder than a real glass has, and the composition may really crystallise or unmix.", "cell": "Number 5 of 6. One cell's values scatter about the glass's.", "atoms_in_the_cell": {"Al": 16, "Hf": 8, "O": 66, "Ti": 13}, "structure": {"method": "A learned potential's quench, last relaxed in r²SCAN+rVV10 by our DFT code.", "cubic_cell_side_angstrom": 10.523, "positions_angstrom": {"Al": [[3.54, 2.61, 7.67], [5.67, 2.94, 3.66], [6.66, 7.15, 6.21], [1.03, 2.92, 2.18], [7.09, 5.3, 2.44], [1.01, 5.46, 4.24], [0.65, 1.75, 7.03], [0.43, 0.76, 3.91], [8.1, 9.22, 3.93], [2.62, 3.06, 4.88], [9.37, 4.68, 0.3], [2.69, 10.17, 8.13], [1.58, 5.59, 1.27], [5.73, 0.94, 8.22], [8.13, 10.45, 9.0], [8.87, 6.51, 4.61]], "Hf": [[5.65, 8.01, 9.0], [8.92, 6.99, 8.36], [2.16, 6.98, 8.13], [5.69, 4.74, 7.95], [8.84, 7.76, 1.34], [8.28, 0.99, 5.5], [10.39, 9.47, 6.95], [6.26, 2.85, 0.25]], "O": [[5.08, 1.16, 0.51], [0.34, 6.85, 1.52], [4.19, 3.59, 0.4], [1.53, 8.11, 9.74], [9.19, 0.26, 3.7], [9.16, 7.79, 3.5], [4.28, 6.1, 8.7], [3.4, 5.92, 1.66], [2.01, 9.06, 6.71], [10.32, 1.68, 2.16], [4.25, 3.7, 4.35], [3.68, 8.67, 8.63], [10.25, 9.31, 1.57], [6.04, 4.88, 10.06], [6.37, 9.88, 9.05], [1.34, 9.71, 3.91], [8.74, 9.46, 5.73], [2.24, 2.32, 6.45], [2.59, 8.45, 1.83], [3.15, 6.9, 6.32], [1.32, 4.61, 2.75], [4.08, 4.12, 6.9], [5.0, 9.25, 2.27], [7.74, 9.38, 2.05], [7.07, 2.8, 4.8], [2.78, 0.05, 10.02], [7.18, 1.6, 9.17], [1.51, 5.11, 7.71], [7.61, 5.35, 4.1], [1.02, 0.32, 8.04], [1.48, 2.23, 3.86], [8.54, 5.6, 1.51], [6.17, 6.72, 2.13], [9.0, 9.02, 8.35], [3.98, 0.81, 7.75], [4.55, 7.64, 0.22], [8.32, 3.42, 10.22], [7.94, 7.63, 10.13], [2.23, 5.53, 10.08], [9.86, 5.5, 9.34], [6.74, 8.15, 4.71], [6.84, 6.59, 8.09], [0.47, 4.01, 0.6], [0.09, 0.71, 5.7], [0.21, 7.45, 7.42], [4.02, 6.93, 4.06], [9.95, 5.17, 4.84], [6.82, 0.02, 4.17], [1.33, 7.2, 4.16], [5.68, 8.45, 6.93], [4.99, 1.43, 3.18], [7.36, 1.45, 1.58], [9.4, 2.78, 5.72], [9.13, 0.37, 10.35], [8.86, 0.96, 7.59], [2.22, 4.74, 5.2], [7.66, 3.92, 7.4], [5.21, 2.74, 8.6], [2.34, 2.02, 1.44], [5.75, 5.65, 6.0], [6.29, 3.78, 2.2], [10.44, 2.91, 8.24], [2.47, 2.81, 9.11], [6.4, 0.61, 6.57], [4.01, 9.57, 4.96], [8.4, 6.67, 6.29]], "Ti": [[3.33, 1.84, 0.09], [5.72, 9.66, 5.49], [2.68, 8.33, 5.11], [1.13, 4.18, 9.11], [8.59, 2.7, 8.49], [8.24, 4.07, 5.5], [0.94, 8.41, 2.61], [9.01, 0.49, 1.58], [5.93, 0.29, 2.22], [2.92, 8.82, 0.01], [4.21, 5.41, 0.04], [4.56, 7.48, 2.3], [3.99, 5.48, 5.32]]}}, "density": {"method": "The volume that VASP's r²SCAN+rVV10 gave after the learned potential's quench.", "known_error": "It was 4% from the measured density (root mean square) in 45 oxide glasses and dense films.", "g_per_cm3": 5.04}, "thermal_conductivity": {"method": "Calculated by the harmonic theory of Allen and Feldman, in r²SCAN+rVV10 without spin, by our plane-wave PAW DFT code. That relaxed the cell's atoms again at its volume, to 0.003 eV/Å, and found its force constants by perturbation theory, at 500 eV and Γ. They were interpolated to 4×4×4 wavevectors, with the long-ranged forces of the Born charges. A mode's diffusivity sums its couplings to the others by the heat flux, and we gave that sum's delta function a Gaussian's standard deviation of 1.3 meV, which is four spacings of the lower half of the modes. The modes have Bose–Einstein statistics, and the structure is frozen at every temperature. Anharmonicity, the long free paths of sound waves, any electrons' heat and a film's interfaces are left out.", "known_error": "It usually reads low, and it failed its check on films. For about 55 bulk oxide glasses at room temperature, it gave a median 0.8 of the measured value, and 0.65 to 1.1 for eight in ten. About a quarter of those were measured as diffusivities, which we multiplied by our own heat capacities. For 19 oxide and nitride films the median was 0.8 too, but that range was 0.5 to 1.6, and it predicted the changes between one laboratory's films no better than assuming none. In–Zn and In–Ga–Zn oxides read 0.45 to 0.75, and no oxide of Hf or Zr could be checked. Other temperatures are nearly unchecked, and the cold values can be much lower still, as Si₃N₄'s was at 100 K.", "at_300_k_w_per_m_k": 1.07, "along_x_y_and_z_at_300_k_w_per_m_k": [1.08, 1.1, 1.04], "by_temperature_w_per_m_k": {"100 K": 0.438, "150 K": 0.667, "200 K": 0.844, "250 K": 0.977, "300 K": 1.07, "400 K": 1.2, "500 K": 1.27, "600 K": 1.32}}, "dielectric_response": {"method": "Perturbation theory in r²SCAN+rVV10 by our DFT code, on a shifted 2×2×2 mesh, with the ions' part from the harmonic modes at Γ. One soft mode can dominate that part in a cell.", "known_error": "These weren't themselves checked against measurements. In 356 oxide cells both constants were a median 2% above those of a method in VASP, whose static constant erred by about 25% against measured oxides. That one was 1.6 to 1.8 times too high for five of nine films with much La or Zr, and only 0.4 to 0.6 of the four highest measured constants, those of Nb₂O₅, SrTa₂O₆, LaLuO₃ and a bismuth borate.", "electronic_dielectric_constant": 4.11, "static_dielectric_constant": 17.2, "mean_born_charges_e": {"Al": 3.02, "Hf": 4.83, "O": -2.25, "Ti": 4.74}}, "notes_on_the_results": {"remarks": ["1 of the 6 melts showed Bragg peaks at first, and ended amorphous only when cooled again, faster."]}, "run_times": ["r²SCAN+rVV10 relaxation, perturbation theory with a field and Allen–Feldman sums in our DFT code (103 atoms): 601 s on 16 vCPUs (AMD EPYC)."]}